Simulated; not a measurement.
{"formula": "PdPt2Zn3", "space_group": "P4/mmm", "property": "phonon-limited electrical resistivity", "method": {"name": "Harmonic phonons and their coupling to the electrons by linear response in PBEsol, with spin–orbit coupling, and then the Boltzmann equation, whose result our own script scales to the converged plasma energy", "program": "dft", "known_error": "In our tests on 16 heavy metals it gave 0.6 to 1.3 times the measured resistivities, and typically 0.85 times."}, "notes": ["Pd and Pt are ordered here on sites with like surroundings, over which a real sample may mix them at random. The resistivity is the ordered model's. Scattering by disorder is left out, and can far outweigh the phonons', so the disordered alloy's may be many times higher.", "The mesh of phonons stands for a supercell 11 Å wide. The electrons' smearing of 0.4 eV, with which the phonons were calculated, can hide a weak charge-density wave. For the sums over the Fermi surface, the phonons and their coupling were interpolated onto a much denser mesh.", "The resistivity that is given without an axis is the inverse of the conductivity's mean over directions, the mean free path is a mean too, and the plasma energy a root mean square.", "In our tests on 19 superconductors, which were without spin–orbit coupling, λ in PBEsol missed the value inferred from experiment by a factor of 1.4 on average.", "It's in PBEsol since we don't run r²SCAN's linear response with spin–orbit coupling."], "caution": "Some of these results are doubtful; see the notes after them.", "values": {"resistivity_300K_microohm_cm": 3.9, "resistivity_by_axis_300K_microohm_cm": {"a": 4.4, "c": 3.1}, "resistivity_rise_300K_percent_per_K": 0.35, "resistivity_77K_microohm_cm": 0.72, "resistivity_of_8nm_wire_along_best_of_three_axes_300K_microohm_cm": 14, "current_weighted_mean_free_path_300K_nm": 33, "drude_lifetime_300K_fs": 27, "electronic_thermal_conductivity_by_wiedemann_franz_300K_W_per_m_K": 190, "plasma_energy_eV": 6.9, "plasma_energy_by_axis_eV": {"a": 6.2, "c": 8.0}, "root_mean_square_fermi_speed_1e6_m_per_s": 1.07, "states_of_both_spins_at_fermi_level_per_eV_per_atom": 0.22, "electron_phonon_coupling_lambda": 0.16, "transport_electron_phonon_coupling": 0.16, "phonon_energy_below_which_half_of_the_transport_coupling_lies_meV": 12, "phonon_energy_below_which_half_of_the_resistivity_at_77K_lies_meV": 11}, "structure": {"cell": {"a": 2.868, "c": 10.259}, "sites": [["Pd", "1a", 0, 0, 0], ["Pt", "2g", 0, 0, 0.3313], ["Zn", "1d", 0.5, 0.5, 0.5], ["Zn", "2h", 0.5, 0.5, 0.1649]], "relaxed_in": "r²SCAN", "starting_structure": "a calculated one from the Alexandria database"}, "ground_state": {"method": "r²SCAN", "program": "dft", "energy_above_hull_meV_per_atom": 5, "magnetic_order": "none"}, "notes_on_the_results": {"notes": ["The values aren't for the structure given, but for the one to which it relaxes again in PBEsol without spin–orbit coupling, where its volume is 1.5% smaller.", "In μΩ cm, the resistivity is 1207 times the transport coupling, λ_tr, over the square of the plasma energy in eV, times 0.97 for how fully 300 K excites the phonons, and times 0.94 for the rest: the current favours the states that scatter least, and the bands change within kT of the Fermi level. The rise with temperature and the value at 77 K are by Ziman's formula, which at 77 K lay 10 to 80% above the full Boltzmann equation in our tests.", "The wire is a square one along c, the best of three directions at right angles, whose walls scatter every electron diffusely. Wires in other directions may differ: in our two tests on cubic metals, they gave up to 7% more in NiAl, and about twice as much in ReO₃.", "The mean free path isn't scaled to the converged plasma energy, and its convergence with the mesh for the Fermi surface wasn't checked. With an eighth of the points on the mesh for the Fermi surface, the resistivity comes out within 1%, and the wire's differs by 1%. The full mesh's density of states is within 3% of the converged one. The phonons' own mesh wasn't refined. At q = (0, 0, 0.5), q = (0.5, 0, 0.5) and q = (0.5, 0.5, 0.5) in the reciprocal axes of the cell that is given, where a distortion would double the primitive cell, the phonons are merely interpolated, so an instability there could be missed."]}, "run_times": {"this_property": ["PBEsol single point, 2 runs (6 atoms): 7 s (128 k-points) and 15 s (1,014 k-points) on 4 vCPUs (Intel Xeon).", "PBEsol relaxation, 2 runs (6 atoms, 5 steps): 14 s (486 k-points) and 18 s (1,014 k-points) on 4 vCPUs (Intel Xeon).", "PBEsol+SOC DFPT electron–phonon coupling with its ground state, Boltzmann resistivity and Eliashberg equations (6 atoms, 432 k-points, 16-point q-mesh, 8,192-point fine k- and q-mesh): 1.9 h on 60 vCPUs (Intel Xeon).", "Together these used 113 vCPU-hours."]}}